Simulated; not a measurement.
{"material": "amorphous SiO₂/largely crystalline HfO₂ with an oxide layer of Ba, at 3.6×10¹⁴ cations/cm²", "family": "thinner and thicker dipole layers between amorphous silica and largely crystalline hafnia", "design": {"dopant": "Ba", "codopant": null, "share": 50, "cations": 4}, "added_cations_1e14_per_cm2": {"Ba": 3.63}, "method": "Learned potentials made this structure. NEP89 quenched the two films, and PET-MAD relaxed them, and then, with every mass set to 25 u, melted the middle of the stack at 5000 K, held it at 3200 K for 4.5 ps, cooled it to 1400 K in 9 ps and then to 100 K, and relaxed it. r²SCAN at 500 eV (PAW, Γ point, dipole correction) then relaxed it for up to 12 steps, towards 0.12 eV/Å. Atoms tagged 0 stayed where the potentials put them, and those tagged 2 moved as one body. The undoped stacks' and crystalline oxides' values were calculated beforehand in the DFT code, with the same PAW files. A threshold shift is the vacuum step of a blank, which is the same stack with a layer of HfO₂, less this stack's. The blank's layer has as many cations as this one. What HSE06 adds to the blank is taken from a blank with eight. No cell was tested for whether bonds still join the silica to the hafnia.", "check_against_measurements": "At this dose the method failed its check. With La, Al and Y, mean shifts from the blank were 0.165 V off, where predicting no shift gives 0.166, though the three came out in the measured order. From the stack with no layer, which wasn't the check's zero, they were 0.05 V off. The measured values were interpolated or scaled from other doses, and the other elements and quantities are unchecked at this one. No measured shift was compared for Ba.", "limits": "There is no silicon channel, gate metal or fixed charge, and the layer was put at the interface by hand. The potentials have no explicit long-range electrostatics. PET-MAD's energies favour large dipoles more than r²SCAN's do, so it probably exaggerates differences between layers. The slab's free faces can set its gap. The melt's height is fixed by an assumed volume for each oxide, which the added thickness mostly repeats.", "note": "This is one small glass. Its step scatters from glass to glass by 0.6 to 1.2 V, depending on the layer, so only the mean of many is a prediction. A state's shares are as the DFT code divides it among the atoms, and another division would give other shares.", "zero_of_the_shifts": "The blank only adds HfO₂ to HfO₂, which should shift nothing, yet its vacuum step lies 0.21 ± 0.05 V from that of the stack with no layer, for an unknown cause. So the zero of these shifts is unsure by about that much, and those from the blank were mostly more negative than the measured ones.", "threshold_shift_of_all_cells_V": {"mean": -0.871, "standard_error": 0.087, "cells": 127, "mean_from_the_stack_with_no_layer": -0.658}, "r2SCAN": {"vacuum_step_hafnia_less_silica_eV": -0.091, "slab_gap_eV": 3.823, "highest_filled_state_shares": {"O": 0.94, "Si": 0.0, "Hf": 0.04, "Ba": 0.02}, "lowest_empty_state_shares": {"O": 0.63, "Si": 0.09, "Hf": 0.13, "Ba": 0.15}, "threshold_shift_V": -1.828, "largest_force_left_eV_per_angstrom": 0.109, "dopants": {"Ba": {"effective_coordination_number": 5.05, "oxygen_bond_angstrom": 2.666, "share_of_its_oxygens_on_Si": 0.47, "share_of_its_oxygens_on_Hf": 0.58}}, "Si_O_Si_bridges": 46, "oxygens_on_one_Si": 4, "O_O_bonds": 0}, "structure_from_the_learned_potentials": {"cell_angstrom": [10.5, 10.5, 28.0], "elements": "O O O O O O O O Si O Si O O O Si O Si O O Si O Si O O Si Si Si O O O Si O O O Si O Si O O O Si O O O O O O O O Si Si Si Si O Si O O O O Si O O Si O Si O Si O O O Si Si Hf O O Hf Hf O O O O Hf O O O O O Hf O Hf O O O O Hf O O Hf O Hf O Hf O O O O O O Hf O O O O Hf Hf Hf O Hf O O Hf O O O Hf O Hf O O O Hf Hf O O Hf O Hf O O O Hf O Hf O O O Ba Ba O Ba O Ba", "tags": "00101010110110110010100000011110010101010110100010100010111100111010101121212222121221211112112121121212221122221211212211212212212211211112121111111111", "positions_angstrom": [[5.346, 7.885, 5.511], [6.791, 5.822, 5.912], [5.922, 0.188, 9.961], [0.037, 2.566, 6.727], [6.331, 6.416, 11.99], [3.437, 4.273, 8.146], [8.787, 5.56, 12.08], [1.665, 0.792, 5.759], [3.641, 9.011, 11.125], [7.54, 2.025, 10.505], [1.586, 2.216, 6.521], [7.282, 4.982, 9.948], [10.176, 8.318, 10.838], [2.336, 8.826, 7.257], [7.452, 0.653, 9.581], [1.893, 3.05, 10.225], [7.77, 0.373, 6.36], [4.191, 5.452, 5.888], [7.525, 1.508, 13.307], [1.474, 7.513, 7.734], [5.314, 1.77, 11.937], [8.383, 5.905, 6.181], [7.542, 0.557, 7.955], [5.347, 9.317, 7.708], [9.937, 8.491, 5.971], [5.214, 8.133, 8.822], [2.143, 9.734, 5.896], [0.089, 3.69, 12.032], [4.96, 8.632, 12.054], [3.892, 8.343, 9.686], [9.142, 9.361, 11.504], [5.153, 6.782, 7.907], [8.458, 3.424, 8.047], [2.687, 3.464, 12.739], [2.932, 2.97, 8.961], [3.522, 0.114, 10.99], [5.375, 6.476, 6.31], [7.732, 8.668, 12.101], [8.534, 5.994, 7.806], [2.277, 8.313, 11.642], [9.028, 3.075, 6.549], [0.032, 0.775, 15.013], [9.885, 4.927, 9.783], [8.937, 9.77, 6.061], [0.848, 6.162, 11.635], [9.098, 7.178, 5.435], [3.725, 9.862, 5.455], [1.899, 6.135, 6.954], [8.621, 10.25, 10.257], [8.52, 4.809, 8.917], [6.372, 7.961, 11.51], [2.922, 4.879, 6.715], [5.168, 9.394, 6.079], [10.449, 7.977, 7.426], [0.689, 0.298, 13.575], [0.84, 8.941, 5.192], [6.44, 8.012, 9.888], [1.038, 1.41, 12.406], [9.878, 9.964, 12.818], [1.524, 2.882, 11.863], [6.382, 10.398, 5.646], [2.355, 1.893, 7.908], [1.085, 7.537, 10.827], [4.294, 2.275, 9.551], [6.906, 2.209, 12.03], [8.192, 1.866, 5.852], [4.725, 1.124, 10.567], [2.261, 3.598, 5.923], [1.542, 7.241, 9.32], [8.988, 4.465, 5.697], [10.181, 5.075, 11.371], [7.285, 5.192, 11.551], [3.942, 2.444, 22.383], [6.811, 9.619, 17.222], [2.653, 4.197, 22.753], [5.585, 7.686, 17.26], [1.277, 4.196, 21.283], [0.155, 9.447, 20.986], [7.934, 5.94, 20.792], [7.929, 9.441, 20.792], [4.25, 9.644, 17.067], [3.939, 9.444, 22.383], [4.05, 0.697, 19.125], [5.408, 5.945, 20.985], [5.093, 7.694, 22.804], [6.788, 4.17, 19.063], [2.681, 9.445, 20.8], [5.46, 4.259, 17.237], [9.326, 7.671, 18.988], [0.268, 4.231, 17.591], [5.572, 3.94, 15.32], [7.899, 7.693, 22.744], [6.848, 0.718, 19.216], [1.524, 2.496, 17.101], [1.276, 7.697, 21.285], [9.323, 0.7, 18.584], [2.648, 0.695, 22.754], [2.884, 9.477, 18.636], [1.521, 7.715, 19.146], [3.945, 5.944, 22.381], [1.549, 5.995, 17.148], [6.528, 4.196, 21.278], [1.521, 4.185, 19.154], [10.339, 7.697, 22.808], [5.095, 4.195, 22.805], [2.651, 7.697, 22.756], [2.031, 10.0, 13.892], [9.528, 2.672, 16.971], [9.187, 9.444, 22.375], [2.684, 5.948, 20.799], [0.157, 2.447, 20.987], [5.403, 9.447, 20.988], [4.292, 6.029, 16.995], [9.189, 2.446, 22.376], [5.468, 0.706, 17.711], [0.277, 0.728, 17.122], [5.091, 0.696, 22.807], [2.888, 2.424, 18.652], [7.898, 0.697, 22.74], [10.338, 0.696, 22.804], [0.224, 7.665, 17.574], [5.703, 8.055, 15.333], [7.9, 4.198, 22.753], [6.82, 7.706, 19.059], [6.52, 0.696, 21.275], [7.931, 2.454, 20.792], [8.205, 9.432, 18.655], [0.16, 5.948, 20.992], [10.342, 4.194, 22.806], [1.504, 0.692, 18.987], [1.274, 0.696, 21.283], [9.189, 5.944, 22.378], [6.832, 2.308, 17.142], [6.824, 5.917, 17.134], [6.523, 7.696, 21.274], [4.036, 7.756, 18.78], [2.983, 5.996, 18.62], [4.27, 2.271, 17.109], [3.985, 4.2, 18.749], [2.683, 2.442, 20.801], [8.124, 5.919, 18.665], [5.405, 2.447, 20.987], [8.173, 2.466, 18.638], [1.494, 9.356, 17.089], [6.867, 3.835, 12.305], [9.57, 5.904, 17.084], [3.858, 2.251, 14.417], [7.765, 9.65, 14.805], [9.328, 4.203, 18.994], [3.273, 8.049, 14.785], [9.474, 9.232, 16.938], [7.997, 3.584, 14.919]]}, "structure_after_r2SCAN": {"cell_angstrom": [10.5, 10.5, 28.0], "elements": "O O O O O O O O Si O Si O O O Si O Si O O Si O Si O O Si Si Si O O O Si O O O Si O Si O O O Si O O O O O O O O Si Si Si Si O Si O O O O Si O O Si O Si O Si O O O Si Si Hf O O Hf Hf O O O O Hf O O O O O Hf O Hf O O O O Hf O O Hf O Hf O Hf O O O O O O Hf O O O O Hf Hf Hf O Hf O O Hf O O O Hf O Hf O O O Hf Hf O O Hf O Hf O O O Hf O Hf O O O Ba Ba O Ba O Ba", "tags": "00101010110110110010100000011110010101010110100010100010111100111010101121212222121221211112112121121212221122221211212211212212212211211112121111111111", "positions_angstrom": [[5.346, 7.885, 5.511], [6.791, 5.822, 5.912], [5.935, 0.19, 9.946], [0.037, 2.566, 6.727], [6.317, 6.464, 11.963], [3.437, 4.273, 8.146], [8.754, 5.565, 12.069], [1.665, 0.792, 5.759], [3.63, 9.019, 11.108], [7.52, 2.075, 10.413], [1.586, 2.216, 6.521], [7.274, 5.019, 9.92], [10.183, 8.296, 10.707], [2.336, 8.826, 7.257], [7.456, 0.672, 9.562], [1.871, 3.158, 10.167], [7.77, 0.373, 6.36], [4.191, 5.452, 5.888], [7.663, 1.548, 13.145], [1.474, 7.513, 7.734], [5.338, 1.747, 11.918], [8.383, 5.905, 6.181], [7.542, 0.557, 7.955], [5.347, 9.317, 7.708], [9.937, 8.491, 5.971], [5.214, 8.133, 8.822], [2.143, 9.734, 5.896], [0.04, 3.689, 12.024], [4.976, 8.687, 12.018], [3.891, 8.334, 9.675], [9.202, 9.369, 11.398], [5.153, 6.782, 7.907], [8.458, 3.424, 8.047], [2.619, 3.593, 12.693], [2.932, 2.97, 8.961], [3.509, 0.114, 10.921], [5.375, 6.476, 6.31], [7.792, 8.702, 12.022], [8.534, 5.994, 7.806], [2.277, 8.286, 11.6], [9.028, 3.075, 6.549], [0.248, 0.941, 14.746], [9.879, 4.924, 9.777], [8.937, 9.77, 6.061], [0.814, 6.162, 11.624], [9.098, 7.178, 5.435], [3.725, 9.862, 5.455], [1.899, 6.135, 6.954], [8.663, 10.3, 10.199], [8.52, 4.809, 8.917], [6.395, 8.011, 11.499], [2.922, 4.879, 6.715], [5.168, 9.394, 6.079], [10.449, 7.977, 7.426], [0.86, 0.351, 13.35], [0.84, 8.941, 5.192], [6.448, 8.036, 9.872], [1.113, 1.42, 12.133], [10.03, 9.971, 12.653], [1.518, 2.953, 11.787], [6.382, 10.398, 5.646], [2.355, 1.893, 7.908], [1.093, 7.514, 10.794], [4.284, 2.28, 9.56], [6.916, 2.245, 11.945], [8.192, 1.866, 5.852], [4.729, 1.111, 10.552], [2.261, 3.598, 5.923], [1.569, 7.193, 9.298], [8.988, 4.465, 5.697], [10.149, 5.082, 11.366], [7.247, 5.228, 11.524], [4.357, 2.682, 22.051], [7.171, 9.805, 16.966], [3.068, 4.435, 22.421], [6.003, 7.888, 16.957], [1.692, 4.434, 20.951], [0.569, 9.684, 20.655], [8.349, 6.177, 20.461], [8.344, 9.679, 20.46], [4.61, 9.943, 16.706], [4.354, 9.682, 22.052], [4.453, 0.933, 18.815], [5.822, 6.183, 20.654], [5.508, 7.932, 22.472], [7.207, 4.387, 18.713], [3.096, 9.682, 20.469], [5.864, 4.496, 16.94], [9.742, 7.894, 18.687], [0.671, 4.471, 17.252], [5.951, 4.128, 15.034], [8.314, 7.93, 22.413], [7.262, 0.956, 18.891], [1.959, 2.726, 16.731], [1.691, 7.935, 20.953], [9.728, 0.925, 18.29], [3.063, 0.932, 22.423], [3.286, 9.728, 18.302], [1.939, 7.948, 18.812], [4.359, 6.182, 22.049], [1.963, 6.244, 16.802], [6.943, 4.433, 20.946], [1.928, 4.422, 18.803], [10.754, 7.934, 22.476], [5.51, 4.432, 22.474], [3.066, 7.935, 22.425], [2.197, 10.05, 13.627], [9.95, 2.89, 16.673], [9.602, 9.682, 22.044], [3.099, 6.186, 20.468], [0.572, 2.684, 20.655], [5.818, 9.684, 20.656], [4.687, 6.243, 16.676], [9.604, 2.683, 22.045], [5.868, 0.938, 17.41], [0.654, 0.946, 16.844], [5.505, 0.933, 22.476], [3.288, 2.676, 18.337], [8.312, 0.935, 22.409], [10.752, 0.933, 22.473], [0.618, 7.898, 17.264], [6.072, 8.251, 15.03], [8.315, 4.435, 22.422], [7.236, 7.916, 18.744], [6.935, 0.934, 20.944], [8.346, 2.691, 20.461], [8.607, 9.652, 18.36], [0.575, 6.185, 20.66], [10.757, 4.431, 22.475], [1.906, 0.942, 18.644], [1.689, 0.934, 20.951], [9.604, 6.181, 22.047], [7.266, 2.484, 16.802], [7.234, 6.152, 16.815], [6.938, 7.934, 20.943], [4.444, 8.012, 18.413], [3.379, 6.236, 18.295], [4.705, 2.543, 16.858], [4.392, 4.454, 18.452], [3.097, 2.68, 20.469], [8.543, 6.151, 18.344], [5.82, 2.684, 20.656], [8.584, 2.694, 18.319], [1.887, 9.585, 16.766], [6.808, 3.856, 12.218], [9.975, 6.151, 16.758], [4.045, 2.553, 14.343], [8.104, 9.813, 14.618], [9.748, 4.443, 18.66], [3.573, 8.215, 14.668], [9.865, 9.464, 16.657], [8.394, 3.624, 14.63]]}, "run_times": ["melt and quench of 2 cells with the learned potential PET-MAD, 64 runs (152 atoms): 2,449 to 5,325 s each on 4 vCPUs (AMD EPYC, Intel Xeon).", "r²SCAN relaxation, 127 runs (152 atoms): 85 to 1,193 s each on 16 vCPUs (AMD EPYC, Intel Xeon).", "HSE06 single point, 4 runs (152 atoms): 328 to 542 s each on 16 vCPUs (AMD EPYC)."]}